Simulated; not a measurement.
{"material": "amorphous Mg₀.₆La₀.₄O₁.₂ on monolayer MoSe₂", "family": "amorphous insulators on monolayer channels", "design": {"channel": "MoSe2", "host": "Mg", "guest": "La", "share": 0.4, "nitrogen": 0}, "what": "one cell of amorphous Mg₀.₆La₀.₄O₁.₂", "formula": "La20Mg30O60", "method": "Quenched from the melt with the learned potential PET-MAD, which also gave the vibrations, and relaxed with its cell in r²SCAN (our DFT code). The gap with vibrations is from one snapshot, so its difference from the gap at rest is noisy. A gap is at Γ. It passes over one filled level for every 20 anions, and up to as many empty ones that are spread over fewer than ten atoms. The optical permittivity is from r²SCAN in VASP.", "check_against_measurements": {"summary": "This method failed its check, against 20 barriers for holes by photoemission on MoS₂ and WS₂ of one or more layers. A change of insulator was 1.31 eV off (root mean square), where 0.5 was allowed and predicting no change gives 1.28. The values were 1.0 eV off, and the worst, one each of TiO₂ and ZnO, 2.5 eV. Three changes of channel on silica were 0.95 eV off, against 0.57. Six conduction edges by internal photoemission were from 0.4 eV too low to 1.4 eV too high. These figures are from before hydrogen was tethered to the anions in the melt. The channel's gap, which the barrier for electrons subtracts, is unchecked, as are the density, the permittivity and the bonds.", "properties": {}}, "caveats": ["By our own rule, a cell is partly crystallised if its cations' strongest Bragg peak is over half a perfect crystal's. Glassy ones have 0.15 to 0.4 of it, and some lie between.", "The hybrid's gaps of these glasses can miss those of real films by about 2 eV either way. Silica's is 9.9 eV against a measured 8.9 (Afanas'ev and Stesmans, 2000)."], "quench_ps": 13.8, "partly_crystallised": false, "density_g_cm3": 4.59, "optical_permittivity_zz": 3.546, "gap_ev": {"r2scan": 3.514, "hse06": 4.46, "dielectric_dependent_pbe0": 5.468, "dielectric_dependent_pbe0_with_vibrations": 5.318}, "cations": {"La": {"anions_around": 6.25, "median_bond_angstrom": 2.459}, "Mg": {"anions_around": 4.333, "median_bond_angstrom": 2.004}}, "largest_force_left_ev_angstrom": 0.04, "structure_from_learned_potential": {"lattice_angstrom": [[11.818, 0.0, 0.0], [0.0, 11.818, 0.0], [0.0, 0.0, 11.818]], "sites_fractional": [["La", 0.9595, 0.9466, 0.7633], ["O", 0.6484, 0.7396, 0.4697], ["O", 0.6462, 0.2886, 0.3302], ["Mg", 0.5862, 0.2388, 0.6843], ["O", 0.0568, 0.3216, 0.9367], ["Mg", 0.5893, 0.5647, 0.2087], ["O", 0.8717, 0.4655, 0.4209], ["O", 0.8867, 0.2624, 0.2431], ["Mg", 0.9385, 0.5276, 0.5616], ["O", 0.6356, 0.1021, 0.7649], ["Mg", 0.4855, 0.9923, 0.4066], ["O", 0.5809, 0.5227, 0.6496], ["Mg", 0.75, 0.3581, 0.2116], ["Mg", 0.4138, 0.7036, 0.361], ["O", 0.5857, 0.3521, 0.8062], ["La", 0.6726, 0.8455, 0.2899], ["Mg", 0.7152, 0.931, 0.0366], ["Mg", 0.2792, 0.505, 0.8913], ["Mg", 0.2117, 0.3201, 0.0089], ["O", 0.2988, 0.7557, 0.9759], ["Mg", 0.9018, 0.1128, 0.1636], ["O", 0.9646, 0.4545, 0.7105], ["O", 0.4478, 0.2861, 0.5962], ["Mg", 0.4478, 0.4275, 0.7129], ["O", 0.7024, 0.643, 0.853], ["La", 0.1291, 0.6551, 0.0831], ["O", 0.3218, 0.7235, 0.4914], ["La", 0.7193, 0.1955, 0.9233], ["O", 0.3063, 0.9774, 0.7949], ["Mg", 0.1504, 0.4785, 0.6648], ["O", 0.2339, 0.4829, 0.0529], ["O", 0.5991, 0.857, 0.9303], ["Mg", 0.7199, 0.8094, 0.8258], ["La", 0.4891, 0.3609, 0.9825], ["Mg", 0.2296, 0.9055, 0.9321], ["O", 0.9781, 0.2281, 0.477], ["La", 0.7922, 0.1649, 0.4057], ["La", 0.5798, 0.1389, 0.1877], ["O", 0.0723, 0.8388, 0.161], ["O", 0.0494, 0.5606, 0.2566], ["O", 0.3417, 0.2632, 0.1351], ["Mg", 0.1465, 0.9941, 0.1533], ["La", 0.0535, 0.0462, 0.4284], ["O", 0.219, 0.1589, 0.9555], ["O", 0.4693, 0.8505, 0.3185], ["Mg", 0.0174, 0.4702, 0.8849], ["La", 0.1396, 0.6925, 0.3994], ["O", 0.663, 0.3093, 0.075], ["O", 0.8729, 0.0178, 0.5854], ["O", 0.6952, 0.875, 0.6767], ["La", 0.0365, 0.3701, 0.3514], ["La", 0.7768, 0.6529, 0.0436], ["O", 0.3236, 0.3472, 0.8644], ["La", 0.5045, 0.9771, 0.8217], ["O", 0.8286, 0.8294, 0.1241], ["O", 0.8327, 0.9021, 0.9056], ["La", 0.3365, 0.4711, 0.231], ["O", 0.2949, 0.9691, 0.0775], ["O", 0.4722, 0.9577, 0.5688], ["O", 0.1648, 0.0985, 0.2816], ["O", 0.0635, 0.1145, 0.7801], ["Mg", 0.7092, 0.0392, 0.6295], ["Mg", 0.3497, 0.6387, 0.6254], ["O", 0.2416, 0.7363, 0.7146], ["Mg", 0.0575, 0.1593, 0.9442], ["O", 0.7543, 0.5292, 0.2124], ["Mg", 0.5629, 0.8199, 0.5891], ["O", 0.2502, 0.3397, 0.373], ["Mg", 0.964, 0.8893, 0.0213], ["La", 0.839, 0.79, 0.5482], ["O", 0.9098, 0.0085, 0.3023], ["Mg", 0.5351, 0.2326, 0.4528], ["Mg", 0.0943, 0.7129, 0.7862], ["O", 0.0121, 0.049, 0.057], ["O", 0.7993, 0.6011, 0.6012], ["Mg", 0.2957, 0.1993, 0.2895], ["O", 0.1684, 0.3034, 0.6392], ["La", 0.6574, 0.5394, 0.4718], ["La", 0.9735, 0.2564, 0.675], ["O", 0.6681, 0.1881, 0.5529], ["La", 0.7577, 0.4748, 0.756], ["O", 0.0929, 0.5401, 0.5137], ["La", 0.2883, 0.8868, 0.6051], ["O", 0.6483, 0.0272, 0.3639], ["O", 0.972, 0.77, 0.6867], ["O", 0.1275, 0.8801, 0.4872], ["O", 0.1427, 0.5564, 0.8205], ["Mg", 0.2979, 0.3475, 0.5346], ["O", 0.584, 0.9513, 0.1437], ["O", 0.4215, 0.5636, 0.8363], ["Mg", 0.8889, 0.5817, 0.3021], ["O", 0.4358, 0.1401, 0.3533], ["O", 0.6096, 0.7143, 0.1523], ["O", 0.9524, 0.5894, 0.9866], ["O", 0.3153, 0.484, 0.6257], ["Mg", 0.3481, 0.1201, 0.0414], ["O", 0.4686, 0.7546, 0.7093], ["O", 0.5001, 0.1356, 0.9733], ["La", 0.4362, 0.8199, 0.1143], ["O", 0.7598, 0.0872, 0.0821], ["O", 0.4839, 0.4937, 0.114], ["La", 0.2603, 0.1867, 0.7711], ["O", 0.8169, 0.2878, 0.7868], ["O", 0.5008, 0.5619, 0.3482], ["O", 0.077, 0.8434, 0.9004], ["Mg", 0.9358, 0.8526, 0.2491], ["O", 0.2853, 0.6676, 0.2498], ["Mg", 0.5564, 0.6314, 0.7757], ["Mg", 0.3559, 0.7183, 0.8318], ["O", 0.8989, 0.7383, 0.3613]]}, "structure_after_r2scan": {"lattice_angstrom": [[11.548, -0.2, -0.1], [-0.2, 11.867, -0.252], [-0.1, -0.252, 11.803]], "sites_fractional": [["La", 0.9125, 0.9385, 0.7762], ["O", 0.677, 0.7435, 0.4745], ["O", 0.6395, 0.3296, 0.3627], ["Mg", 0.5889, 0.262, 0.6984], ["O", 0.0451, 0.2978, 0.0659], ["Mg", 0.5766, 0.5695, 0.1916], ["O", 0.891, 0.4365, 0.3356], ["O", 0.8348, 0.2235, 0.2371], ["Mg", 0.9367, 0.4639, 0.4947], ["O", 0.6649, 0.1421, 0.7826], ["Mg", 0.4978, 0.0051, 0.4168], ["O", 0.5112, 0.5235, 0.6056], ["Mg", 0.7508, 0.3754, 0.2341], ["Mg", 0.4203, 0.7097, 0.354], ["O", 0.5752, 0.3951, 0.7946], ["La", 0.6814, 0.8561, 0.3013], ["Mg", 0.7067, 0.9295, 0.0356], ["Mg", 0.2492, 0.5052, 0.8597], ["Mg", 0.2109, 0.3155, 0.0039], ["O", 0.3022, 0.763, 0.9616], ["Mg", 0.8797, 0.0741, 0.1768], ["O", 0.9868, 0.4207, 0.6456], ["O", 0.4266, 0.2706, 0.6131], ["Mg", 0.411, 0.416, 0.7083], ["O", 0.7083, 0.6301, 0.8464], ["La", 0.1542, 0.6718, 0.0733], ["O", 0.3265, 0.7023, 0.4861], ["La", 0.7758, 0.2315, 0.9372], ["O", 0.3167, 0.9646, 0.7883], ["Mg", 0.121, 0.5315, 0.6445], ["O", 0.1909, 0.481, 0.0154], ["O", 0.5745, 0.8641, 0.9369], ["Mg", 0.6755, 0.7895, 0.8203], ["La", 0.4925, 0.3616, 0.9711], ["Mg", 0.2357, 0.9127, 0.9276], ["O", 0.9918, 0.256, 0.4579], ["La", 0.8002, 0.1848, 0.4255], ["La", 0.6047, 0.1509, 0.1976], ["O", 0.0865, 0.8322, 0.1754], ["O", 0.1039, 0.5313, 0.2486], ["O", 0.3291, 0.2684, 0.1266], ["Mg", 0.1513, 0.9902, 0.1686], ["La", 0.0699, 0.0603, 0.4513], ["O", 0.1973, 0.1563, 0.932], ["O", 0.4765, 0.8601, 0.3318], ["Mg", 0.0112, 0.4445, 0.9978], ["La", 0.1438, 0.6963, 0.3756], ["O", 0.6545, 0.3084, 0.0856], ["O", 0.886, 0.0772, 0.6032], ["O", 0.7149, 0.9062, 0.6986], ["La", 0.0445, 0.3226, 0.2763], ["La", 0.7662, 0.6689, 0.0436], ["O", 0.3075, 0.348, 0.8511], ["La", 0.5243, 0.9944, 0.8152], ["O", 0.8266, 0.8522, 0.1406], ["O", 0.8171, 0.8536, 0.9199], ["La", 0.3179, 0.4756, 0.2277], ["O", 0.2934, 0.9803, 0.0783], ["O", 0.4939, 0.9606, 0.5797], ["O", 0.1642, 0.1077, 0.29], ["O", 0.9414, 0.1297, 0.8493], ["Mg", 0.7161, 0.0656, 0.6389], ["Mg", 0.3612, 0.6065, 0.6148], ["O", 0.255, 0.72, 0.7082], ["Mg", 0.0408, 0.1476, 0.984], ["O", 0.7418, 0.5375, 0.1922], ["Mg", 0.5942, 0.8261, 0.5951], ["O", 0.2531, 0.3376, 0.3666], ["Mg", 0.9625, 0.8805, 0.0281], ["La", 0.8814, 0.7295, 0.5269], ["O", 0.9119, 0.0012, 0.329], ["Mg", 0.5279, 0.247, 0.466], ["Mg", 0.1055, 0.7331, 0.7884], ["O", 0.0107, 0.0315, 0.0863], ["O", 0.8083, 0.5518, 0.5713], ["Mg", 0.3054, 0.2015, 0.2847], ["O", 0.1701, 0.1849, 0.612], ["La", 0.6337, 0.5244, 0.4619], ["La", 0.9883, 0.2401, 0.6875], ["O", 0.6603, 0.2048, 0.5644], ["La", 0.8824, 0.5436, 0.7691], ["O", 0.0476, 0.5987, 0.5127], ["La", 0.3019, 0.8683, 0.5986], ["O", 0.6606, 0.0407, 0.372], ["O", 0.9536, 0.7486, 0.7099], ["O", 0.1297, 0.8781, 0.4892], ["O", 0.096, 0.5711, 0.8134], ["Mg", 0.2626, 0.3171, 0.5322], ["O", 0.5871, 0.9658, 0.1526], ["O", 0.4029, 0.5609, 0.8108], ["Mg", 0.9199, 0.5681, 0.2403], ["O", 0.4445, 0.146, 0.3537], ["O", 0.6045, 0.7246, 0.1521], ["O", 0.951, 0.592, 0.0627], ["O", 0.2661, 0.4603, 0.6237], ["Mg", 0.3323, 0.1275, 0.0298], ["O", 0.5201, 0.7537, 0.7237], ["O", 0.4555, 0.1518, 0.9226], ["La", 0.4371, 0.8331, 0.1155], ["O", 0.7594, 0.0855, 0.0546], ["O", 0.4582, 0.4998, 0.0955], ["La", 0.2988, 0.1681, 0.7648], ["O", 0.8968, 0.3868, 0.8776], ["O", 0.4895, 0.5638, 0.3304], ["O", 0.0755, 0.8553, 0.9033], ["Mg", 0.9472, 0.8543, 0.2586], ["O", 0.3021, 0.6863, 0.2257], ["Mg", 0.569, 0.5682, 0.7636], ["Mg", 0.3866, 0.7227, 0.8259], ["O", 0.927, 0.7153, 0.334]]}, "run_times": ["r²SCAN and HSE06 on the channel in our DFT code, 2 runs (3 to 12 atoms): 10 to 58 s each on 16 vCPUs (AMD EPYC).", "melt, quench and vibrations of the glass with PET-MAD, 6 runs (110 atoms): 2,169 to 2,348 s each on 4 vCPUs (AMD EPYC).", "r²SCAN relaxation of the glass in our DFT code, 6 runs (110 atoms): 108 to 551 s each on 16 vCPUs (AMD EPYC).", "levels of the glass in our DFT code, once with HSE06 and twice with dielectric-dependent PBE0, 6 runs (110 atoms): 311 to 497 s each on 16 vCPUs (AMD EPYC).", "melt and quench of the film with PET-MAD, 16 runs (144 atoms): 2,261 to 2,611 s each on 4 vCPUs (AMD EPYC).", "relaxation of the sheet on the film with PET-MAD and D3, 16 runs (180 atoms): 464 to 1,614 s each on 4 vCPUs (AMD EPYC).", "r²SCAN+rVV10 relaxation of the stack in our DFT code, 16 runs (180 atoms): 114 to 231 s each on 16 vCPUs (AMD EPYC)."]}